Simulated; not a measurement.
{"formula": "Rb2FeI4", "space_group": "P2_1", "property": "piezoelectric response", "method": {"name": "r²SCAN+U+rVV10 (U = 2.5 eV on Fe), from the Berry phases and stresses of strained cells, the Born charges and the vibrations at Γ, at 0 K, with those charges from Berry phases, and with the electronic permittivity in HSE06, in its magnetic order", "program": "dft", "known_error": "In our tests of r²SCAN on three crystals like wurtzite, d₃₃ was 2 to 20% from the measured one, and a soft crystal's coefficients, or those whose electrons' and atoms' parts largely cancel, can be much further off; none of those tests was on a magnet."}, "notes": ["Perturbation theory here doesn't take r²SCAN with spin, so the electronic permittivity, on which k² and g rest in part, is HSE06's. In our tests HSE06's electronic permittivity was 5% below the measured one in MnO, and 7 to 25% below PBEsol+U's in four oxides.", "The coefficients are the independent ones of one domain, in Voigt's notation, with x along a and y in the plane of a and b. e is for a held strain, and d for a free crystal. Both change sign in the inverted crystal.", "The values leave out spin–orbit coupling.", "The remaining notes are on the crystal's structure and ground state.", "In our tests on five chlorides and bromides, the gap in r²SCAN with a U was up to 1.5 eV too narrow.", "With spin–orbit coupling a gap in r²SCAN+U+rVV10 is usually too narrow, so it needn't be nearer the real one than the gap without.", "r²SCAN+U+rVV10 can choose the wrong magnetic order, or give one to a crystal that really has none."], "caution": "Some of these results are doubtful; see the notes after them.", "structure": {"cell": {"a": 7.684, "b": 8.155, "c": 10.189, "beta": 109.64}, "sites": [["Rb", "2a", 0.202, 0, 0.0432], ["Rb", "2a", 0.2796, -0.0058, 0.5785], ["Fe", "2a", 0.2106, 0.5207, 0.7917], ["I", "2a", 0.0008, 0.7548, 0.2684], ["I", "2a", 0.0329, 0.2656, 0.2756], ["I", "2a", 0.3826, 0.5432, 0.0655], ["I", "2a", 0.4169, 0.5263, 0.63]], "relaxed_in": "r²SCAN+U+rVV10 (U = 2.5 eV on Fe)", "starting_structure": "a calculated one from the Materials Project"}, "values": {"largest_longitudinal_e_C_per_m2": null, "largest_longitudinal_d_pC_per_N": null, "largest_shear_d_pC_per_N": null, "size_of_hydrostatic_d_pC_per_N": null, "largest_longitudinal_g_mV_m_per_N": null, "largest_thickness_coupling_k2_percent": null, "largest_shear_thickness_coupling_k2_percent": null, "largest_clamped_film_e31f_C_per_m2": null, "largest_harvesting_figure_GPa": null, "e_C_per_m2": null, "d_pC_per_N": null}, "ground_state": {"method": "r²SCAN+U+rVV10", "program": "dft", "energy_above_hull_meV_per_atom": 0, "magnetic_order": "antiferromagnetic"}, "notes_on_the_results": {"notes": ["The numbers that follow are only as calculated, and are too unsure to count as results. A small error in the forces would change the coefficients e by more than a quarter, mostly through the vibration at 18 cm⁻¹. That vibration's kinetic energy is 72% I and 27% Rb.", "Piezoelectric stress coefficients, with x along a and y in the plane of a and b: e₁₄ = −0.01, e₁₆ = 0.01, e₂₁ = −0.06, e₂₂ = −0.50, e₂₃ = 0.21, e₂₅ = −0.02, e₃₄ = 0.00 and e₃₆ = 0.00 C/m². Strain coefficients, for a free crystal, as calculated but too unsure to count: d₁₄ = −0.2, d₁₆ = 3.7, d₂₁ = −32.3, d₂₂ = −44.8, d₂₃ = 51.1, d₂₅ = −51.8, d₃₄ = 0.6 and d₃₆ = 0.7 pC/N.", "Elastic constants, with the atoms free and no field: C₁₁ = 17.3, C₁₂ = 5.7, C₁₃ = 9.3, C₂₂ = 16.3, C₂₃ = 8.3, C₃₃ = 21.1, C₄₄ = 5.9, C₅₅ = 7.3, C₆₆ = 2.8, C₁₅ = −5.4, C₂₅ = 0.2, C₃₅ = 3.7 and C₄₆ = −1.2 GPa.", "The longitudinal e is largest in size along b, at −0.50 C/m². Of that, +0.03 comes from the electrons with the atoms held, and −0.53 from the atoms' shifts, to which the vibration at 18 cm⁻¹ (72% I and 27% Rb, by kinetic energy) gives −0.48.", "The coupling k² of a plate's longitudinal thickness vibration is too unsure to count as a result, since a strain or a vibration is so soft that a small error in its stiffness would change it by more than a quarter. A shear thickness vibration's k² is too unsure to count as a result, since a small error in the forces would change it by more than a quarter.", "A clamped film's transverse coefficient e₃₁,f is too unsure to count as a result, since a small error in the forces would change it by more than a quarter.", "The strain coefficients d are too unsure to count one by one, since together they would change by more than a quarter with C₁₁, C₂₂, … C₆₆ each 1 GPa stiffer and the vibrations stiffer by their likely error. Most of that change comes from the vibrations, the lowest of which is at 18 cm⁻¹. So stiffened, the largest longitudinal d would be 24.3 pC/N and the largest shear coefficient would be 36.0 pC/N. A plate's largest voltage coefficient g is less sensitive, and is 318 mV m/N in size, with the field along b. The hydrostatic coefficient is too unsure to count as a result, since a small error in the forces would change it by more than a quarter. The least principal strain coefficient for a field along the polar axis is too unsure to count as a result, since a small error in the forces would change it by more than a quarter.", "Those oversensitive figures came out as follows: the longitudinal k² 12.8%, the shear k² 16.5%, e₃₁,f 0.47 C/m², e₃₁,f²/ε 1.8 GPa, the largest longitudinal d 44.8 pC/N, the largest shear coefficient 98.1 pC/N, the hydrostatic coefficient 26.0 pC/N and the least principal strain coefficient −44.8 pC/N.", "The lowest vibration at Γ, at 18 cm⁻¹, is too near zero to tell whether the crystal would distort.", "A comparison in PBEsol, with a U of 3.5 eV on Fe, without dispersion forces, on the crystal relaxed again, gave no result. The electrons, or their response, did not reach self-consistency. That relaxation, and any run in PBEsol with phonons or Berry phases, count in this record's times, but not in its values."]}, "run_times": {"this_property": ["r²SCAN+U+rVV10 finite-difference Γ-point phonons with their ground state (14 atoms, 24 k-points, spin-polarised): 25 min on 16 vCPUs (AMD EPYC).", "r²SCAN+U+rVV10 single point with Berry-phase polarisation, 52 runs (14 atoms, spin-polarised): from 40 s to 72 s (both of those: 48 k-points) on 16 vCPUs (AMD EPYC), summing to 41 min.", "HSE06 single point (14 atoms, 12 k-points, spin-polarised): 33 min on 16 vCPUs (AMD EPYC).", "HSE06 DFPT permittivity and Born charges with their ground state (14 atoms, 12 k-points, further k-points of its own for the field's response, spin-polarised): 23 min on 32 vCPUs (AMD EPYC).", "PBEsol+U single point, 4 runs (14 atoms, spin-polarised): from 21 s (12 k-points, light settings) to 1.8 min (3×3×3 k-mesh) on 4 vCPUs (AMD EPYC), summing to 3.5 min.", "PBEsol+U search for the lowest filling of the orbitals, 2 runs (14 atoms, 6 k-points, spin-polarised, light settings): 31 s to 4.6 min each on 4 vCPUs (AMD EPYC).", "PBEsol+U relaxation, 2 runs (14 atoms, spin-polarised): 49 s (3×3×3 k-mesh, 6 steps) and 49 s (72 k-points, 2 steps) on 16 vCPUs (AMD EPYC).", "PBEsol+U single point with band energies, 2 runs (14 atoms, 72 k-points, spin-polarised): 97 s (bands at 119 k-points) and 98 s (bands at 96 k-points) on 16 vCPUs (AMD EPYC).", "PBEsol+U DFPT Γ-point phonons, permittivity and Born charges with their ground state, with its SCF unconverged, 2 runs (14 atoms, 24 k-points, spin-polarised): 37 to 41 min each on 32 vCPUs (AMD EPYC).", "Together these used 82 vCPU-hours."]}}